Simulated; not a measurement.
{"what": "One Ar atom of 25 eV hits aminated monoclinic HfO₂(001), with 3.8 bridging NH₂ and 3.8 bridging OH per nm², after adding 7.6 HF per nm², along the normal, as an ion from a plasma would", "aimed_at": "point 1 of an evenly scattered sequence", "series": "Other records change one of the energy, the projectile, the angle, the aim and the surface.", "method": "Born–Oppenheimer dynamics on r²SCAN forces from plane-wave PAW DFT in VASP, at a cutoff of 400 eV, with the PAW files H_GW, N_GW_new, O_GW_new, Hf_sv_GW, F_GW_new and Ar_GW, the Γ point, Gaussian smearing of 0.08 eV and no dipole correction. Our script moved the atoms by velocity Verlet, with a varying time step. The slab was relaxed in r²SCAN, to forces of 0.03 eV/Å, and starts at rest, with no thermal or zero-point motion. The Ar arrives as a neutral atom with 25 eV far from the surface, and stands for an ion that has been neutralised on its way in. The atoms at the slab's back are on weak springs, with friction and a mass of at least 16 daltons, so that they take up the shock as a deep solid would. Atoms over 4.1 Å to the side of the first contact have a weaker friction, which takes up what would have spread sideways, unless the projectile has touched them or they're off their sites. Spin-polarised states are tried as atoms come loose. They're also tried every 70 steps while a bond is broken. From 124 fs on, up to 32 more trials come every four steps while a recoil of B, C, N, O, S, Se, Mo or W that has been torn from its bonds has no moment, or has come back with a high spin (when a lower one is tried), and up to 20 of them every ten steps while a bond is broken and there's no spin. A torn recoil counts as loose. If a trial's state is lower, and the atom or group that gains the moment is loose, that gets the difference back as motion, having been pulled back by too high a state. Otherwise the difference is lost. Whatever comes clear of the slab is taken out of the cell, and its energy is corrected for the rest of its way by calculating it and the slab apart. The run ends 60 fs after the last atom had 1 eV or was on its way out, or at a limit of time or steps. It goes on for up to 510 fs after the hardest collision while a halogen, or a projectile heavier than He, is driven in and most of the energy is potential, since it may then rebound. This one reached its limit at 341 fs, and was continued while something was on its way out, for up to half as long again. If a bond has changed, an atom other than H is over 2 Å from its place, or the slab has gained or lost an atom, it's then relaxed with its back held, which is a sudden quench.", "surface": "The slab was cut from the bulk crystal, with 4 trilayers, of which the lowest is held. NH₃ was split on it, at places that were sought with the learned potential PET-MAD and ranked in r²SCAN+rVV10. Its back has the same ending, which is held too. The modified layer is the lowest of 18,672 structures that a search on learned potentials tried, of which r²SCAN+rVV10 in our DFT code relaxed and ranked the best. It needn't be the form that a plasma leaves. The cell is Hf₃₂N₈O₆₄F₈H₃₂, over 106 Å², and 14.8 Å thick. Here only 36 atoms count as its back, and the rest are free. Before the impact, as judged by distance, 8 of the cell's 8 F atoms are already bonded to the host, and these molecules or ions lie loose on it: 2 NH₃ and 2 NH₄.", "known_errors": "This is one trajectory, and no yield or mean. The first collision changes smoothly with the aim and the energy, but what leaves and what damage stays can change wholly with a shift of a few tenths of an Å, as a real surface's vibrations would bring. The surface is undamaged, where one under a plasma is soon disordered. The electrons stay in their ground state, so an ion's neutralisation energy and any heating of the electrons are left out. Along the part of its path that lies no more than 1 Å outside the slab, Lindhard and Scharff's formula puts the projectile's loss to them at 2.4 eV (10% of its energy), which is only a rough guide for so slow an atom, and ignores the slab's gap, which should lessen it. The usual cells' sizes and frictions were tested with the learned potential NEP89 and a ZBL repulsion, on 780 impacts of Ar at 25 to 75 eV on 13 surfaces, against cells of about 800 to 1,500 atoms, which for the amorphous ones were wider but no deeper. The projectile's fate was the same in 97%, and the energy that it kept differed by a mean 0.4% of the impact's. Where either cell lost an atom off its top, both lost as many in about 70%. The counts of broken bonds differed by 28% of their mean. This sort of impact hasn't been checked against measurements.", "doubts": ["Some of these results are doubtful; see the notes after them."], "depths": "Depths count down from the host's top, which is the highest atom of its own elements in the slab at rest, outside any loose molecule, and are negative above that. Bonds are judged by distance.", "first_atoms_near_the_line_of_flight_in_r²SCAN": [{"atom": "H", "depth_Å": -3.7, "off_the_line_by_Å": 1.62, "bonded_to": "1 N", "its_shortest_bond_Å": 1.02, "Bader_charge_e": 0.45}, {"atom": "N", "depth_Å": -2.77, "off_the_line_by_Å": 1.36, "bonded_to": "3 H", "its_shortest_bond_Å": 1.02, "Bader_charge_e": -1.39}, {"atom": "H", "depth_Å": -2.37, "off_the_line_by_Å": 1.03, "bonded_to": "1 N", "its_shortest_bond_Å": 1.09, "Bader_charge_e": 0.61}, {"atom": "H", "depth_Å": -2.15, "off_the_line_by_Å": 1.5, "bonded_to": "1 N", "its_shortest_bond_Å": 1.03, "Bader_charge_e": 0.54}], "outcome_in_r²SCAN": "The Ar is reflected, and keeps 0.51 eV (2.0% of its energy). Knocked off the top: NH₃ (loose before the impact) and HF. Once relaxed, atoms of the slab that have moved by over 1 Å: 2 N and 11 H (the deepest began level with the host's top), of which 4 took a like atom's place (4 with no change of bonds, as when a group turns). The furthest move is 7.48 Å. Bonds between its remaining atoms that are broken: none. New ones: none.", "the_trajectory_in_r²SCAN": {"fs": 433, "steps": 554, "the_projectile's_greatest_depth_Å": -0.94, "its_closest_approaches_Å": {"F": 2.26, "H": 1.53, "Hf": 3.04, "N": 1.95, "O": 1.89}, "what_came_clear": [{"what": "NH₃ (loose before the impact)", "through": "the top", "clear_after_fs": 220, "from_depths_Å": [-2.8, -2.1, -3.7, -2.4], "kinetic_energy_far_away_eV": 2.04, "degrees_from_the_normal": 24, "cost_of_the_rest_of_its_way_when_taken_out_eV": 0.0, "kinetic_energy_of_spinning_and_vibrating_then_eV": 0.1}, {"what": "Ar", "through": "the top", "clear_after_fs": 386, "kinetic_energy_far_away_eV": 0.51, "degrees_from_the_normal": 45, "turned_by_degrees": 135, "cost_of_the_rest_of_its_way_when_taken_out_eV": 0.03}, {"what": "HF", "through": "the top", "clear_after_fs": 433, "from_depths_Å": [-2.4, -1.1], "kinetic_energy_far_away_eV": 0.4, "degrees_from_the_normal": 44, "cost_of_the_rest_of_its_way_when_taken_out_eV": 0.13, "kinetic_energy_of_spinning_and_vibrating_then_eV": 0.48}], "greatest_kinetic_energy_of_one_of_the_slab's_atoms_eV": {"O": {"in_the_trajectory": 3.09, "from_a_head-on_collision_of_two_free_atoms": 20.42}, "Hf": {"in_the_trajectory": 0.61, "from_a_head-on_collision_of_two_free_atoms": 14.94}, "N": {"in_the_trajectory": 4.67, "from_a_head-on_collision_of_two_free_atoms": 19.22}, "H": {"in_the_trajectory": 1.65, "from_a_head-on_collision_of_two_free_atoms": 2.4}, "F": {"in_the_trajectory": 0.84, "from_a_head-on_collision_of_two_free_atoms": 21.84}}, "where_the_energy_is_at_the_end_eV": {"the_motion_of_all_that_left": 3.53, "the_motion_of_all_that_stayed": 6.83, "potential_energy": 9.1, "taken_up_by_friction": 7.55, "lost_by_the_total's_error": -2.01}, "some_steps": {"columns": ["fs", "the projectile's depth, Å", "its kinetic energy, eV", "its nearest atom, Å", "the slab's kinetic energy, eV", "the potential energy, eV"], "rows": [[1.2, -6.22, 25.01, "H 3.00", 0.0, -0.01], [7.1, -5.57, 24.95, "H 2.48", 0.0, 0.05], [13.0, -4.92, 24.43, "H 2.07", 0.02, 0.56], [19.0, -4.29, 22.28, "H 1.96", 0.39, 2.33], [25.2, -3.68, 18.35, "H 1.85", 2.49, 4.16], [31.9, -3.09, 15.22, "H 1.86", 6.03, 3.72], [40.0, -2.47, 13.19, "H 1.85", 8.26, 3.51], [48.0, -1.92, 11.0, "O 2.05", 8.59, 5.36], [54.1, -1.58, 7.5, "O 1.89", 8.88, 8.57], [74.3, -1.01, 2.43, "H 2.23", 11.15, 11.29], [157.0, -2.32, 0.95, "H 1.98", 10.78, 12.3], [255.0, -3.49, 0.55, "H 2.58", 8.17, 11.39], [366.5, -4.81, 0.55, "H 3.17", 6.54, 11.02], [406.6, null, null, null, 7.86, 9.2]]}}, "the_hardest_collision": {"about": "The step with the greatest force on the projectile, before anything had left. Its potential energy counts from the slab at rest and the projectile far away, and is a single point in each method on r²SCAN's structures.", "fs": 54.1, "depth_Å": -1.58, "nearest_atom": "O", "distance_Å": 1.89, "r²SCAN_force_eV_per_Å": 12.2, "the_projectile's_kinetic_energy_eV": 7.5, "potential_energy_eV": {"r²SCAN": 8.57, "r²SCAN+rVV10": 8.27, "PBEsol": 8.05, "RPBE": 9.85}, "the_methods'_spread": "1.80 eV, which is 7% of the impact's energy"}, "afterwards": {"about": "The slab was relaxed in r²SCAN to forces of 0.07 eV/Å, which can leave a few tenths of an eV of strain. The lasting energy is that of this slab, and of each atom or group that was taken out, relaxed and at rest, over the untouched slab's and the free projectile's. The other methods' are single points on r²SCAN's structures.", "lasting_energy_eV (negative is downhill)": {"r²SCAN": 3.25, "r²SCAN+rVV10": 3.61, "PBEsol": 3.31, "RPBE": 2.01}, "methods_on_its_sign": "they agree", "starting_places_with_no_like_atom_within_1_Å": "3 N, 1 F and 11 H", "the_furthest_moves_of_over_1_Å": ["H from -1.50 1.62 1.12 to -8.90 1.72 2.22", "N from -1.51 1.03 1.99 to -8.81 2.06 3.18", "H from -1.94 0.11 1.74 to -8.18 2.86 3.08", "H from -2.10 1.51 2.67 to -8.29 1.35 3.70", "H from 1.58 -3.61 2.43 to -0.41 -7.59 3.69", "H from 1.50 5.16 2.14 to -1.99 2.95 3.18", "H from 1.51 -4.66 3.70 to -1.62 -7.17 4.76", "N from 1.15 -4.47 2.77 to -1.28 -7.04 3.81", "H from -2.10 -3.68 2.67 to -0.26 -5.26 1.55", "H from -1.94 -5.07 1.74 to -0.39 -3.98 2.66"]}, "starting_structure": {"about": "36 atoms at and beneath the first contact, relaxed in r²SCAN. All places are in Cartesian Å, with x and y from the aim, and z from the host's top. The line of flight crosses x = y = 0 at z = 5.64.", "cell": [[10.179, 0.0, 0.0], [0.0, 10.368, 0.0], [0.0, 0.0, 28.8]], "r²SCAN_gap_on_these_k-points_eV": 4.26, "atoms": ["H 1.52 0.56 3.70", "N 1.15 0.74 2.77", "H -2.10 1.51 2.67", "H 1.58 1.60 2.42", "H -0.50 0.90 2.37", "H 1.50 -0.01 2.15", "N -1.51 1.03 1.99", "H -1.94 0.11 1.74", "F -2.68 -1.32 1.13", "H -1.50 1.62 1.12", "H -1.50 -3.57 1.12", "F 2.43 -1.29 1.01", "F -4.14 1.64 0.18", "F 0.97 -3.50 0.14", "F 0.97 1.69 0.14", "O 0.12 -0.81 -0.02", "O 0.12 4.38 -0.02", "H -0.56 -1.54 -0.05", "H -0.56 3.65 -0.05", "O -1.48 2.24 -0.58", "O -1.48 -2.94 -0.58", "O 3.63 2.27 -0.61", "Hf 1.84 -1.77 -0.83", "Hf -3.14 -1.87 -0.83", "Hf 1.84 3.41 -0.83", "Hf -0.32 0.80 -1.34", "Hf -0.32 -4.39 -1.34", "O 3.05 -0.31 -1.58", "O -2.05 -0.33 -1.58", "O 1.26 1.93 -2.30", "O 1.26 -3.25 -2.30", "O 0.77 -0.76 -2.55", "O -1.05 1.42 -3.22", "Hf -2.76 0.33 -3.49", "Hf 2.33 0.34 -3.50", "Hf 0.16 -2.26 -3.93"]}, "notes_on_the_results": {"doubts": ["The total energy rose by up to 2.02 eV (8% of the impact's energy).", "The run reached its limit of steps at 341 fs, and was stopped at 433, while an atom was still fast or loose or might rebound, so more might yet have happened."]}, "run_times": ["r²SCAN relaxation in VASP, 2 runs (144 atoms): 2,847 to 3,719 s each on 32 vCPUs (AMD EPYC).", "single points of a free atom or molecule in VASP, in several spin states (r²SCAN), 3 runs (1 to 4 atoms): 32 to 54 s each on 16 vCPUs (AMD EPYC, Intel Xeon).", "a leg of a r²SCAN trajectory in VASP, 9 runs (145 atoms): 1,099 to 8,147 s each on 32 vCPUs (AMD EPYC, Intel Xeon).", "single points in VASP (r²SCAN, r²SCAN+rVV10, PBEsol, RPBE), 3 runs (138 to 145 atoms): 352 to 407 s each on 32 vCPUs (AMD EPYC, Intel Xeon).", "single points of a free atom or molecule in VASP, in several spin states (r²SCAN, r²SCAN+rVV10, PBEsol, RPBE), 3 runs (1 to 4 atoms): 54 to 219 s each on 16 vCPUs (AMD EPYC, Intel Xeon).", "r²SCAN relaxation in VASP, after an impact, 2 runs (138 atoms): 1,195 to 3,756 s each on 32 vCPUs (Intel Xeon).", "r²SCAN relaxation in VASP, after an impact, 2 runs (2 to 4 atoms): 138 to 213 s each on 4 vCPUs (Intel Xeon).", "r²SCAN single point in VASP, with Bader's charges by critic2 (144 atoms): 312 s on 32 vCPUs (Intel Xeon)."]}